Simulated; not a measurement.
{"formula": "Bi2Ti2O7", "space_group": "Ima2", "property": "effective masses", "method": {"name": "r²SCAN without spin–orbit coupling or phonons, as the bare bands' conductivity masses, averaged over each edge's carriers at 300 K", "program": "The DFT code and BoltzTraP2 26.3.1"}, "notes": ["A carrier's mass is the harmonic mean over directions.", "The distance to the next band is the least at one k-point, among the states within 0.1 eV of the edge.", "Spin–orbit coupling on its heavy atoms can change the masses markedly.", "Coordinates of k are in the reciprocal axes of the conventional cell.", "The remaining notes are on the crystal's structure and ground state.", "With spin–orbit coupling a gap in r²SCAN is usually too narrow, so it needn't be nearer the real one than the gap without."], "caution": "Some of these results are doubtful; see the notes after them.", "structure": {"cell": {"a": 7.38, "b": 10.235, "c": 7.584}, "sites": [["Bi", "4a", 0, 0, 0], ["Bi", "4b", 0.25, 0.2062, 0.3333], ["Ti", "4a", 0, 0, 0.5672], ["Ti", "4b", 0.25, 0.7384, 0.8], ["O", "4b", 0.25, 0.0677, 0.5544], ["O", "4b", 0.25, 0.1322, 0.0053], ["O", "4b", 0.25, 0.6707, 0.5798], ["O", "8c", 0.0515, 0.6334, 0.891], ["O", "8c", 0.065, 0.6185, 0.2645]], "relaxed_in": "r²SCAN", "starting_structure": "a calculated one from the Alexandria database"}, "values": {"electron_mass_mₑ": 5.0, "electron_masses_by_direction_mₑ": {"along a": 3.4, "along b": 5.6, "along c": 7.6}, "electron_density_of_states_mass_mₑ": 6.6, "effective_density_of_conduction_states_at_300_K_per_cm3": 4.2e+20, "conduction_bottom_at": "near k = (0.33, 0, 0)", "distance_to_the_next_conduction_band_eV": 0.0, "hole_mass_mₑ": 4.1, "hole_masses_by_direction_mₑ": {"along b": 3.7, "along c": 4.0, "along a": 4.7}, "hole_density_of_states_mass_mₑ": 4.1, "effective_density_of_valence_states_at_300_K_per_cm3": 2.1e+20, "valence_top_at": "zone-boundary point k = (0, 1, 0)", "distance_to_the_next_valence_band_eV": 0.03}, "ground_state": {"method": "r²SCAN", "program": "dft", "energy_above_hull_meV_per_atom": 18, "magnetic_order": "none"}, "notes_on_the_results": {"notes": ["HSE06 puts the conduction bottom at Γ, so the electrons' masses may differ from these.", "The remaining notes are on the crystal's structure and ground state.", "The crystal's relaxation began in space group Pna2_1 with 44 atoms in the primitive cell, and ended within 0.03 Å of the higher symmetry of space group Ima2.", "Without spin–orbit coupling, a wide gap in r²SCAN of an oxide of Bi is typically within about 10% of the measured edge of absorption."], "on_the_method": {"known_error": "We have no test on bands as narrow as its electrons' and holes', whose masses depend strongly on the functional, and whose real carriers often hop as small polarons."}}, "run_times": {"this_property": ["r²SCAN single point with band energies, 5 runs (22 atoms, 3×3×3 k-mesh): from 11 s (bands at 38 k-points) to 75 s (bands at 320 k-points) on 16 vCPUs (AMD EPYC), summing to 3.2 min.", "r²SCAN single point with band energies, 2 runs (22 atoms, 3×3×3 k-mesh): 12 s (bands at 1 k-point) and 21 s (bands at 19 k-points) on 4 vCPUs (AMD EPYC).", "BoltzTraP2, band interpolation and Boltzmann transport (22 atoms, 9 bands, 334 irreducible k-points): 20 s on 4 vCPUs (AMD EPYC).", "Together these used 54 vCPU-minutes."]}}